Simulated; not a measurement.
{"formula": "YSc3", "space_group": "P6_3/mmc", "property": "electric field gradients and quadrupole couplings", "method": {"name": "r²SCAN", "program": "dft", "known_error": "In our tests on 74 crystals, none a known magnet or with a U, 83 quadrupole couplings lay typically 10% from the measured ones, but small ones can be far off, and in four salts with nearly degenerate d orbitals Fe's Mössbauer splittings were mostly 1.6 to 3 times too large."}, "notes": ["The gradients are for atoms at rest. Vzz is the tensor's principal value of largest size. A coupling is the size of eQVzz/h, for the isotope's tabulated quadrupole moment Q (Stone, IAEA, INDC(NDS)-0833, 2021).", "The gradients are those of the magnetic state, whose order, uneven filling of the orbitals or slight distortion can give a site a gradient or an asymmetry that the structure's symmetry forbids. Where it makes a site's atoms differ, the largest is given. An NQR line leaves out the hyperfine field of that order, which would split it.", "The remaining notes are on the crystal's structure and ground state.", "r²SCAN can give a metal moments that are too large, or that the real one lacks, and can choose the wrong order."], "caution": "Some of these results are doubtful; see the notes after them.", "structure": {"cell": {"a": 6.766, "c": 5.459}, "sites": [["Y", "2c", "1/3", "2/3", 0.25], ["Sc", "6h", 0.8378, 0.6756, 0.25]], "relaxed_in": "r²SCAN", "starting_structure": "a calculated one from the Alexandria database"}, "values": {"sites": {"Y": {"Vzz_1e21_V_per_m2": 0.54, "asymmetry": 0.0}, "Sc": {"Vzz_1e21_V_per_m2": -0.1, "asymmetry": 0.91, "Vzz_axis": "at right angles to c", "isotope": "45Sc", "quadrupole_coupling_size_MHz": 0.534, "highest_NQR_line_MHz": 0.104}}}, "ground_state": {"method": "r²SCAN", "program": "dft", "energy_above_hull_meV_per_atom": 23, "magnetic_order": "ferromagnetic"}, "notes_on_the_results": {"notes": ["At Sc, a coarser mesh of k-points changes the gradient by 5%.", "At Y, a coarser mesh of k-points may change the gradient by up to a quarter, or by 0.04 × 10²¹ V/m² where it is small.", "Where the asymmetry is near 1, Vzz's sign and axis say little."]}, "run_times": {"this_property": ["r²SCAN single point with electric field gradients, 2 runs (8 atoms, spin-polarised): 24 s (1,200 k-points) and 47 s (2,160 k-points) on 16 vCPUs (AMD EPYC)."]}}